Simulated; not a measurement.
{"formula": "PuTc4As2", "space_group": "Cmmm", "property": "magnetic ground state among collinear orders", "method": {"name": "r²SCAN", "program": "dft", "known_error": "On compounds of Ce, Yb and the actinides in our tests, it told rightly whether a magnet has a net moment or is an antiferromagnet in 29 of 41, and gave moments to 30 of 43 that have no magnetic order."}, "notes": ["The moments are spins alone, and a site's is that within a sphere whose radius is about 0.4 of its atom's shortest bond.", "A label such as Tc1 counts that element's sites, in the structure's order.", "The values with spin–orbit coupling rest on a further run, with no atom moved and the spins started along c. All the others leave it out. A small change in an actinide's spin doesn't show that the coupling matters little.", "A partly filled 5f shell has several states in r²SCAN, and a calculation can end in one that is up to 0.1 eV per atom above the lowest, with another gap and another ranking of the magnetic orders. In our tests, r²SCAN's volumes for metals with moments on plutonium ran from 6% too small to 10% too large.", "The moments on plutonium are the spins alone, without the orbital moment, which opposes the spin and is usually as large or larger. The real moments on plutonium, and their order, may be quite different, and in many such metals they vanish. With five 5f electrons plutonium's real moment is about 1 μB at most, and with six it is zero, so a larger spin here doesn't mean a larger real moment.", "The fillings of the 5f orbitals in these states weren't compared, so some of the difference between them may not be a coupling of the spins.", "DFT can miss strong correlation in the 5f bands of plutonium, so the real states at the Fermi level may be quite different.", "r²SCAN can give a metal moments that are too large, or that the real one lacks, and can choose the wrong order."], "caution": "Some of these results are doubtful; see the notes after them.", "structure": {"cell": {"a": 4.119, "b": 14.286, "c": 4.044}, "sites": [["Pu", "2a", 0, 0, 0], ["Tc", "4i", 0, 0.3022, 0], ["Tc", "4j", 0, 0.1894, 0.5], ["As", "4j", 0, 0.4096, 0.5]], "relaxed_in": "r²SCAN", "starting_structure": "a calculated one from the Alexandria database"}, "values": {"magnetic_order": "antiferromagnetic", "kind_of_order_is_decided_in_this_method": true, "net_moment_μB_per_formula_unit": 0.0, "site_moments_μB": {"Pu": [5.01, -5.01], "Tc1": [0.04, -0.04]}, "with_spin_orbit": {"sizes_of_spin_moments_μB": {"Pu": 4.78}}, "without_it_on_the_same_k_points": {"sizes_of_spin_moments_μB": {"Pu": 5.01}}, "list_of_orders": [{"order": "the ground state's order (spins opposed in all of the Pu–Pu pairs at 4.04 Å, all at 4.12 Å and half at 7.43 Å)", "energy_meV_per_magnetic_atom": -40}, {"order": "spins opposed in all of the Pu–Pu pairs at 4.04 Å, none at 4.12 Å and all at 7.43 Å", "energy_meV_per_magnetic_atom": -16.0}, {"order": "spins opposed in none of the Pu–Pu pairs at 4.04 Å, none at 4.12 Å and all at 7.43 Å", "energy_meV_per_magnetic_atom": -15.3}, {"order": "spins opposed in none of the Pu–Pu pairs at 4.04 Å, all at 4.12 Å and half at 7.43 Å", "energy_meV_per_magnetic_atom": -10.3}, {"order": "parallel spins", "energy_meV_per_magnetic_atom": 0}]}, "ground_state": {"method": "r²SCAN", "program": "dft", "energy_above_hull_meV_per_atom": 0}, "notes_on_the_results": {"notes": ["By their coarse meshes of k-points, the list's energies can be several meV off.", "Spins are opposed in all of the Pu–Pu pairs at 4.04 Å and in all at 4.12 Å. The spins form alternating (111) layers, 2.8 Å apart.", "This is the lowest state found from six collinear starts. The list's distances and energies, per Pu, are from rougher runs with fewer k-points, on the structure relaxed from parallel spins. With the full k-points, and relaxed only where that promised a gain, this state lies 40 meV per Pu below parallel spins. Relaxing this order promised next to no gain, so its structure is the one to which the parallel start relaxed. The list leaves out further states, from −9.6 up."]}}